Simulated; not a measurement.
{"formula": "MnPd6Cu5", "space_group": "Cmmm", "property": "relaxed structure and formation energy", "method": {"name": "r²SCAN", "program": "dft", "known_error": "On magnetic metals in our tests, it missed measured formation enthalpies by 0.08 eV per atom and volumes by 2% on average. Its competing phases and elements may have used any of our builds. Put on one zero, their energies agreed within 0.13 meV per atom in nine of ten, but about one magnetic run in fifty ended in another state."}, "notes": ["A learned potential took the relaxation's first steps, and DFT finished it. No distortion of lower symmetry was looked for, except any that an order of spins or orbitals brings, so the crystal may be unstable against one.", "The hull is built from a list of measured and predicted phases of these elements, in the same method. Most of those were relaxed by a learned potential and then loosely by DFT, which in a few left the potential's cell as it was.", "In our tests the cohesive energies of 22 transition metals missed by 0.4 eV per atom on average, and a compound carries its elements' errors in proportion.", "The states at the Fermi level are averaged over about 0.1 eV.", "A label such as Pd1 counts that element's sites, in the structure's order.", "The formation energy is relative to antiferromagnetic δ-Mn (lower in r²SCAN than its usual form), fcc Pd (ferromagnetic in r²SCAN, unlike the real metal; the moments lower that metal by about 10 meV per Pd atom) and fcc Cu.", "Our list of phases has no other structure of this formula, so none was compared.", "r²SCAN can give a metal moments that are too large, or that the real one lacks, and can choose the wrong order."], "values": {"formation_energy_eV_per_atom": -0.218, "energy_above_hull_meV_per_atom": 0, "cohesive_energy_eV_per_atom": 4.16, "band_gap_eV": 0.0, "states_at_fermi_level_per_eV_per_atom": 0.25, "unenhanced_sommerfeld_coefficient_mJ_per_K2_per_mol_of_atoms": 0.58, "density_g_per_cm3": 10.38, "volume_Å3_per_atom": 13.48, "magnetic_order": "antiferromagnetic", "kind_of_order_is_decided_in_this_method": true, "net_moment_μB_per_formula_unit": 0.0, "dimensions_of_bonding": 3, "is_polar": false, "nearest_neighbours_Å": {"Pd–Cu": 2.57, "Mn–Pd": 2.61}, "neighbours": {"Mn": "8 Pd (4 at 2.61 and 4 at 2.62 Å) and 6 Cu (4 at 2.99 and 2 at 3.00 Å)", "Pd1": "6 Cu (2 at 2.57, 2 at 2.58 and 2 at 2.61 Å), 2 Mn at 2.61 Å and 6 Pd (1 at 2.96, 4 at 3.01 and 1 at 3.05 Å)", "Pd2": "7 Cu (1 at 2.58, 3 at 2.59 and 3 at 2.61 Å), 1 Mn at 2.62 Å and 6 Pd at 2.96 to 3.03 Å", "Cu1": "8 Pd (4 at 2.58 and 4 at 2.61 Å), 4 Cu at 2.98 Å and 2 Mn at 3.00 Å", "Cu2": "8 Pd (2 at 2.59 and 6 at 2.61 Å), 2 Mn at 2.99 Å and 4 Cu (2 at 3.00 and 2 at 3.01 Å)", "Cu3": "8 Pd (2 at 2.57, 2 at 2.58 and 4 at 2.59 Å) and 6 Cu (2 at 2.98, 2 at 3.01 and 2 at 3.02 Å)"}, "lowest_mixture_of_other_formulas": [{"formula": "MnPd4Cu3", "space_group": "P4/mmm", "share_of_atoms": 0.667, "formation_energy_eV_per_atom": -0.257, "structure_is_from": "Alexandria"}, {"formula": "PdCu", "space_group": "Pm-3m", "share_of_atoms": 0.333, "formation_energy_eV_per_atom": -0.124, "structure_is_from": "the Materials Project"}], "energy_above_that_mixture_meV_per_atom": -6}, "structure": {"cell": {"a": 4.237, "b": 12.702, "c": 6.01}, "sites": [["Mn", "2a", 0, 0, 0], ["Pd", "4l", 0, 0.5, 0.2538], ["Pd", "8n", 0, 0.1685, 0.2524], ["Cu", "2d", 0, 0, 0.5], ["Cu", "4i", 0, 0.3334, 0], ["Cu", "4j", 0, 0.3347, 0.5]], "relaxed_in": "r²SCAN", "before_relaxation": {"source": "a calculated one from the Open Quantum Materials Database", "space_group": "Cmmm", "cell": {"a": 4.284, "b": 12.836, "c": 6.046}, "sites": [["Mn", "2a", 0, 0, 0], ["Pd", "4l", 0, 0.5, 0.252], ["Pd", "8n", 0, 0.1677, 0.2516], ["Cu", "2d", 0, 0, 0.5], ["Cu", "4i", 0, 0.3332, 0], ["Cu", "4j", 0, 0.3346, 0.5]]}}, "notes_on_the_results": {"notes": ["The relaxed crystal is itself among the listed phases, one from OQMD."]}, "run_times": {"relaxation_and_ground_state": ["The learned potential PET-OMat, first guess at the structure, which DFT may not use (12 atoms): 12 s on 4 vCPUs (AMD EPYC).", "r²SCAN single point (12 atoms, 72 k-points, spin-polarised): 16 s on 4 vCPUs (AMD EPYC).", "r²SCAN single point, 13 runs (spin-polarised): from 10 s (12 atoms, 270 k-points, light settings) to 60 s (24 atoms, 288 k-points) on 16 vCPUs (AMD EPYC), summing to 5.3 min.", "r²SCAN relaxation (12 atoms, 216 k-points, spin-polarised, 5 steps): 19 s on 16 vCPUs (AMD EPYC).", "r²SCAN single point with band energies (24 atoms, 288 k-points, bands at 114 k-points, spin-polarised): 93 s on 16 vCPUs (AMD EPYC).", "Together these used 2.0 vCPU-hours."]}}